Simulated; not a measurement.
{"material": "amorphous Al₀.₆Sc₀.₄O₁.₅ on GaSb", "family": "amorphous insulators on silicon, germanium and other cubic channels", "design": {"channel": "GaSb", "host": "Al", "guest": "Sc", "share": 0.4, "nitrogen": 0}, "what": "one periodic stack of amorphous Al₀.₆Sc₀.₄O₁.₅ and GaSb(001), with two interfaces", "formula": "Al42Ga48Sc28O117Sb40", "method": "A stack is periodic, with two abrupt interfaces on GaSb(001), and has no native oxide, interlayer, hydrogen or fixed charge. Both of the channel's faces end in Ga. The insulator has just enough extra anions to take the electrons of the faces' cut bonds. The insulator was melted and quenched between the faces by the learned potential PET-MAD, with every mass set to 25 u, under restraints that keep the channel whole, its back bonds free of anions, the anions apart and the film unpolarised. Then r²SCAN relaxed it for up to about eight steps at one k-point, with the channel's inner planes held, and lined up the two sides by the potentials at their atoms. The insulator's edges are medians over 6 cells of the glass alone, which PET-MAD quenched and r²SCAN relaxed. They are from PBE0 with 1/ε∞ of exact exchange, in one snapshot of PET-MAD's zero-point and 300 K vibrations. The channel's edges are HSE06's at r²SCAN's lattice, with the valence edge raised as spin–orbit coupling raises r²SCAN's. The code is our DFT code, but for the channel's lattice and spin–orbit shift and the glass's ε∞, which are VASP's.", "check_against_measurements": {"summary": "This method failed its check, against internal photoemission from one group on 12 channels and photoemission from seven groups on silicon. Between channels, a change in the insulator's conduction edge over the channel's valence edge was 0.68 eV off (root mean square), where 0.5 was allowed and predicting no change gives 0.70. A change of insulator was 0.69 eV off for electrons, against 0.64, and 0.87 for holes, against 0.92. Without silica, both were about twice as far off as predicting no change. Against internal photoemission, the conduction edges of insulators other than silica lay 0.5 eV too low on silicon, on average, and 0.5 eV too high on germanium. Barriers for holes were 0.7 eV too high on average, and Al₂O₃'s and HfO₂'s on silicon 0.9 to 2.3 eV too high. Nine of the alloy channels weren't compared, SiGe among them. The channel's gap, which the barrier for electrons subtracts, is unchecked, as are the density, the permittivity and the bonds.", "properties": {}}, "caveats": ["The potential feels no long-range field, and it sets where the ions near the interface end up, and so the interface's dipole. Melting eight pairs again in r²SCAN moved their mean barriers by up to 0.7 eV, and the standard errors leave that out.", "A stack has a gap if r²SCAN gives it over 0.3 eV at its one k-point. The others are averaged in, and the mean is unsound if they are the majority.", "By our own rule, a cell is partly crystallised if its cations' strongest Bragg peak is over half a perfect crystal's. Glassy ones have 0.15 to 0.4 of it, and some lie between.", "The hybrid's gaps of these glasses can miss those of real films by about 2 eV either way. Silica's is 9.9 eV against a measured 8.9 (Afanas'ev and Stesmans, 2000)."], "against_photoemission": "This very pair wasn't compared. In the check's Al₂O₃ on GaSb, the insulator's conduction edge over the channel's valence edge is within 0.1 eV of one group's measured value, and the barrier for holes is 1.14 eV above what follows from that group's gap of the insulator. This design may miss by another amount.", "this_stack": {"electron_barrier_ev": 1.96, "hole_barrier_ev": 4.037, "r2scan_gap_at_one_k_point_ev": 0.839}, "mean_of_all_stacks": {"electron_barrier_ev": 2.266, "hole_barrier_ev": 3.733, "percent_with_a_gap": 100.0}, "partly_crystallised": false, "strongest_bragg_peak_of_the_cations": 0.15, "mean_atom_of_the_channel_faces": {"bonds_to_insulator_anions": 1.938, "bonds_to_insulator_cations": 0.062, "bonds_along_the_face": 0.0, "share_with_under_four_bonds": 0.062}, "largest_force_left_ev_angstrom": 0.035, "quench_ps": 13.8, "structure_from_learned_potential": {"lattice_angstrom": [[12.272, 0.0, 0.0], [0.0, 12.272, 0.0], [0.0, 0.0, 33.13]], "sites_fractional": [["Ga", 0.9682, 0.9782, 0.4602], ["Ga", 0.261, 0.2931, 0.4638], ["Ga", 0.9757, 0.4932, 0.4623], ["Ga", 0.2073, 0.7675, 0.4701], ["Ga", 0.5353, 0.0072, 0.4761], ["Ga", 0.7867, 0.2918, 0.4669], ["Ga", 0.4607, 0.4871, 0.4659], ["Ga", 0.7702, 0.7803, 0.4719], ["Sb", 0.1183, 0.385, 0.4151], ["Sb", 0.3749, 0.1256, 0.4253], ["Sb", 0.111, 0.878, 0.4127], ["Sb", 0.3585, 0.6384, 0.4222], ["Sb", 0.6188, 0.3769, 0.4233], ["Sb", 0.8709, 0.1353, 0.4183], ["Sb", 0.6295, 0.8803, 0.421], ["Sb", 0.869, 0.6377, 0.4191], ["Ga", 0.0024, 0.2505, 0.3704], ["Ga", 0.2543, 0.0098, 0.3733], ["Ga", 0.9958, 0.744, 0.369], ["Ga", 0.2521, 0.5057, 0.3715], ["Ga", 0.4953, 0.2432, 0.3745], ["Ga", 0.7489, 0.0033, 0.3717], ["Ga", 0.4982, 0.7513, 0.3741], ["Ga", 0.7457, 0.5026, 0.3738], ["Sb", 0.125, 0.125, 0.3241], ["Sb", 0.375, 0.375, 0.3241], ["Sb", 0.125, 0.625, 0.3241], ["Sb", 0.375, 0.875, 0.3241], ["Sb", 0.625, 0.125, 0.3241], ["Sb", 0.875, 0.375, 0.3241], ["Sb", 0.625, 0.625, 0.3241], ["Sb", 0.875, 0.875, 0.3241], ["Ga", 0.0, 0.0, 0.2778], ["Ga", 0.25, 0.25, 0.2778], ["Ga", 0.0, 0.5, 0.2778], ["Ga", 0.25, 0.75, 0.2778], ["Ga", 0.5, 0.0, 0.2778], ["Ga", 0.75, 0.25, 0.2778], ["Ga", 0.5, 0.5, 0.2778], ["Ga", 0.75, 0.75, 0.2778], ["Sb", 0.125, 0.375, 0.2315], ["Sb", 0.375, 0.125, 0.2315], ["Sb", 0.125, 0.875, 0.2315], ["Sb", 0.375, 0.625, 0.2315], ["Sb", 0.625, 0.375, 0.2315], ["Sb", 0.875, 0.125, 0.2315], ["Sb", 0.625, 0.875, 0.2315], ["Sb", 0.875, 0.625, 0.2315], ["Ga", 0.0, 0.25, 0.1852], ["Ga", 0.25, 0.0, 0.1852], ["Ga", 0.0, 0.75, 0.1852], ["Ga", 0.25, 0.5, 0.1852], ["Ga", 0.5, 0.25, 0.1852], ["Ga", 0.75, 0.0, 0.1852], ["Ga", 0.5, 0.75, 0.1852], ["Ga", 0.75, 0.5, 0.1852], ["Sb", 0.125, 0.125, 0.1389], ["Sb", 0.375, 0.375, 0.1389], ["Sb", 0.125, 0.625, 0.1389], ["Sb", 0.375, 0.875, 0.1389], ["Sb", 0.625, 0.125, 0.1389], ["Sb", 0.875, 0.375, 0.1389], ["Sb", 0.625, 0.625, 0.1389], ["Sb", 0.875, 0.875, 0.1389], ["Ga", 0.0034, 0.9986, 0.0915], ["Ga", 0.2493, 0.2468, 0.0902], ["Ga", 0.9981, 0.5017, 0.09], ["Ga", 0.2495, 0.7472, 0.0937], ["Ga", 0.4997, 0.0061, 0.0919], ["Ga", 0.7537, 0.2515, 0.086], ["Ga", 0.5192, 0.4851, 0.0951], ["Ga", 0.755, 0.7466, 0.0925], ["Sb", 0.1283, 0.3772, 0.0428], ["Sb", 0.3775, 0.1253, 0.0415], ["Sb", 0.1342, 0.8752, 0.0457], ["Sb", 0.3891, 0.6154, 0.0567], ["Sb", 0.6338, 0.3901, 0.0379], ["Sb", 0.8996, 0.1225, 0.0388], ["Sb", 0.649, 0.8913, 0.0492], ["Sb", 0.8918, 0.6446, 0.0415], ["Ga", 0.0617, 0.2206, 0.9885], ["Ga", 0.2901, 0.957, 0.9987], ["Ga", 0.0072, 0.7871, 0.9896], ["Ga", 0.2802, 0.4956, 0.0054], ["Ga", 0.4665, 0.2897, 0.998], ["Ga", 0.794, 0.9784, 0.993], ["Ga", 0.4841, 0.7835, 0.0258], ["Ga", 0.7727, 0.5342, 0.9909], ["O", 0.4738, 0.4699, 0.741], ["Sc", 0.9635, 0.0313, 0.6227], ["Sc", 0.2193, 0.8319, 0.7645], ["Al", 0.3084, 0.0282, 0.839], ["O", 0.621, 0.456, 0.7958], ["O", 0.0109, 0.6862, 0.6057], ["O", 0.2337, 0.8364, 0.5821], ["Al", 0.825, 0.1374, 0.781], ["O", 0.628, 0.4062, 0.9064], ["O", 0.3779, 0.8309, 0.9912], ["O", 0.4285, 0.008, 0.5866], ["O", 0.0456, 0.0308, 0.9194], ["O", 0.7835, 0.0563, 0.6489], ["Sc", 0.755, 0.4055, 0.6097], ["Sc", 0.9741, 0.5397, 0.6299], ["O", 0.6345, 0.4854, 0.5826], ["O", 0.8996, 0.3905, 0.8862], ["O", 0.6287, 0.9218, 0.6109], ["O", 0.8339, 0.4474, 0.8216], ["Al", 0.1792, 0.0851, 0.9212], ["O", 0.6293, 0.1196, 0.5772], ["Sc", 0.2498, 0.3568, 0.9254], ["O", 0.5705, 0.9263, 0.5199], ["Sc", 0.1795, 0.8562, 0.9045], ["O", 0.7588, 0.6147, 0.7757], ["Al", 0.0008, 0.6939, 0.7389], ["O", 0.5393, 0.6439, 0.7835], ["O", 0.855, 0.0523, 0.5685], ["O", 0.6882, 0.7087, 0.7037], ["Al", 0.3325, 0.4987, 0.5338], ["Al", 0.0358, 0.7338, 0.8313], ["O", 0.0056, 0.2069, 0.8606], ["O", 0.5532, 0.1476, 0.4907], ["O", 0.5426, 0.1365, 0.6491], ["O", 0.0639, 0.3611, 0.8167], ["O", 0.964, 0.1102, 0.6839], ["Al", 0.4084, 0.9802, 0.7547], ["O", 0.1095, 0.6174, 0.8476], ["O", 0.1969, 0.2473, 0.5083], ["O", 0.285, 0.5098, 0.8115], ["O", 0.0468, 0.8428, 0.8658], ["Al", 0.875, 0.5651, 0.7993], ["Sc", 0.9177, 0.9009, 0.9067], ["Al", 0.7376, 0.3593, 0.7947], ["Sc", 0.0819, 0.1104, 0.7435], ["Al", 0.5617, 0.272, 0.9102], ["Sc", 0.0365, 0.2626, 0.664], ["Al", 0.7326, 0.8238, 0.614], ["O", 0.8328, 0.8172, 0.6541], ["Sc", 0.122, 0.499, 0.7981], ["Al", 0.9778, 0.7738, 0.646], ["O", 0.0758, 0.1568, 0.6195], ["O", 0.0629, 0.0261, 0.4992], ["Al", 0.5284, 0.9123, 0.5684], ["O", 0.2296, 0.3039, 0.8682], ["O", 0.6811, 0.8247, 0.7896], ["O", 0.329, 0.9254, 0.8759], ["Sc", 0.3363, 0.5636, 0.7564], ["O", 0.7263, 0.0536, 0.8025], ["O", 0.8492, 0.0507, 0.8946], ["Al", 0.8793, 0.9176, 0.5478], ["O", 0.8018, 0.537, 0.6587], ["O", 0.9413, 0.0721, 0.7651], ["O", 0.4019, 0.1232, 0.8186], ["O", 0.763, 0.8478, 0.8979], ["O", 0.7668, 0.1663, 0.73], ["Al", 0.4971, 0.4791, 0.9055], ["O", 0.1022, 0.7568, 0.5135], ["Al", 0.5146, 0.4304, 0.5633], ["Al", 0.5856, 0.5708, 0.8272], ["O", 0.3895, 0.1073, 0.7348], ["O", 0.2736, 0.7221, 0.8999], ["O", 0.4605, 0.7583, 0.8462], ["O", 0.1989, 0.4829, 0.7405], ["O", 0.8509, 0.2984, 0.5855], ["Sc", 0.6879, 0.0151, 0.9005], ["O", 0.3886, 0.617, 0.6966], ["O", 0.3187, 0.7068, 0.7885], ["Sc", 0.7649, 0.4899, 0.9013], ["O", 0.8014, 0.811, 0.5691], ["Al", 0.8265, 0.4234, 0.6905], ["Sc", 0.4696, 0.1623, 0.595], ["Sc", 0.3512, 0.3914, 0.8462], ["O", 0.9564, 0.4039, 0.6714], ["O", 0.8689, 0.8943, 0.494], ["O", 0.8565, 0.4495, 0.9569], ["O", 0.6274, 0.2594, 0.7934], ["O", 0.0967, 0.2627, 0.7188], ["Al", 0.2021, 0.3605, 0.7122], ["Al", 0.3331, 0.2024, 0.7741], ["Sc", 0.631, 0.5672, 0.7425], ["O", 0.7561, 0.3961, 0.7378], ["O", 0.3657, 0.4328, 0.5813], ["O", 0.5394, 0.9743, 0.7752], ["Al", 0.797, 0.7488, 0.7887], ["O", 0.3171, 0.2208, 0.6138], ["O", 0.5568, 0.9706, 0.8633], ["O", 0.3145, 0.944, 0.7944], ["Sc", 0.3295, 0.642, 0.8476], ["O", 0.5119, 0.8008, 0.9222], ["O", 0.4695, 0.5284, 0.8549], ["Al", 0.3234, 0.7611, 0.5494], ["Al", 0.6569, 0.0623, 0.6247], ["O", 0.269, 0.6228, 0.5458], ["O", 0.8941, 0.6974, 0.8245], ["O", 0.0036, 0.9163, 0.5751], ["O", 0.4169, 0.3817, 0.6593], ["O", 0.076, 0.7559, 0.9408], ["Al", 0.4628, 0.8724, 0.8795], ["O", 0.6785, 0.6095, 0.865], ["O", 0.4065, 0.3177, 0.7964], ["O", 0.3162, 0.2862, 0.7268], ["Sc", 0.965, 0.401, 0.5476], ["Al", 0.788, 0.8118, 0.7055], ["Al", 0.5263, 0.3515, 0.7707], ["Sc", 0.1875, 0.9089, 0.6762], ["Sc", 0.1592, 0.5927, 0.9171], ["O", 0.7294, 0.6127, 0.9446], ["O", 0.7555, 0.2222, 0.517], ["Sc", 0.4929, 0.796, 0.7901], ["O", 0.9642, 0.2397, 0.9439], ["O", 0.4767, 0.5185, 0.5231], ["O", 0.1921, 0.3667, 0.6579], ["O", 0.2508, 0.6029, 0.9682], ["Al", 0.2103, 0.1202, 0.6058], ["O", 0.5958, 0.5297, 0.6805], ["O", 0.5415, 0.228, 0.9583], ["O", 0.0977, 0.4375, 0.9342], ["O", 0.1938, 0.1738, 0.7911], ["O", 0.4875, 0.583, 0.9397], ["Al", 0.6795, 0.9554, 0.769], ["Sc", 0.385, 0.6999, 0.9467], ["O", 0.8554, 0.5171, 0.5806], ["O", 0.7295, 0.6753, 0.5071], ["Al", 0.9351, 0.3301, 0.8389], ["O", 0.2375, 0.9725, 0.9468], ["O", 0.5529, 0.2825, 0.7214], ["Al", 0.6209, 0.1944, 0.5319], ["O", 0.0669, 0.4736, 0.5884], ["O", 0.7553, 0.9479, 0.7218], ["Sc", 0.4321, 0.2174, 0.6904], ["Al", 0.8318, 0.0669, 0.6993], ["Al", 0.686, 0.6239, 0.6604], ["Sc", 0.7391, 0.6301, 0.5611], ["O", 0.3481, 0.8405, 0.6554], ["O", 0.6898, 0.0114, 0.9579], ["O", 0.077, 0.7605, 0.7798], ["O", 0.3492, 0.3793, 0.9786], ["O", 0.9863, 0.5662, 0.7664], ["Al", 0.8612, 0.1873, 0.5519], ["O", 0.4346, 0.3458, 0.8988], ["O", 0.5326, 0.2908, 0.557], ["O", 0.8987, 0.8824, 0.9697], ["Al", 0.691, 0.2757, 0.7116], ["O", 0.9906, 0.2269, 0.535], ["O", 0.7408, 0.3249, 0.6656], ["O", 0.3259, 0.4221, 0.4877], ["Al", 0.3557, 0.7564, 0.6957], ["O", 0.8786, 0.7771, 0.7452], ["O", 0.6737, 0.6936, 0.6154], ["O", 0.2033, 0.0954, 0.8676], ["O", 0.3007, 0.8355, 0.505], ["O", 0.1863, 0.071, 0.5577], ["Al", 0.339, 0.9067, 0.6094], ["O", 0.9965, 0.6787, 0.6862], ["O", 0.2533, 0.0119, 0.6355], ["O", 0.2838, 0.504, 0.8939], ["Al", 0.307, 0.3635, 0.625], ["Al", 0.9581, 0.138, 0.9037], ["O", 0.6186, 0.1726, 0.8793], ["O", 0.1688, 0.975, 0.7303], ["Al", 0.1073, 0.149, 0.5225], ["Sc", 0.5694, 0.1132, 0.8256], ["O", 0.4125, 0.8437, 0.7345], ["O", 0.8808, 0.3944, 0.4885], ["O", 0.0342, 0.5261, 0.5126], ["Al", 0.9643, 0.3822, 0.9328], ["O", 0.4382, 0.8026, 0.5773], ["O", 0.8417, 0.2589, 0.8063], ["Sc", 0.6587, 0.727, 0.9099], ["Sc", 0.0941, 0.631, 0.5525], ["O", 0.1828, 0.2041, 0.9512], ["Al", 0.1412, 0.2207, 0.8394], ["Al", 0.4615, 0.493, 0.6876], ["O", 0.216, 0.7657, 0.7102], ["Sc", 0.137, 0.9117, 0.5411], ["O", 0.0356, 0.9015, 0.6547]]}, "structure_after_r2scan": {"lattice_angstrom": [[12.272, 0.0, 0.0], [0.0, 12.272, 0.0], [0.0, 0.0, 33.13]], "sites_fractional": [["Ga", 0.9642, 0.9753, 0.4586], ["Ga", 0.2589, 0.2866, 0.4625], ["Ga", 0.9754, 0.4862, 0.4609], ["Ga", 0.204, 0.7618, 0.4678], ["Ga", 0.5282, 0.0024, 0.4731], ["Ga", 0.7823, 0.2877, 0.4667], ["Ga", 0.4578, 0.4839, 0.4648], ["Ga", 0.7701, 0.7716, 0.4699], ["Sb", 0.1177, 0.3806, 0.4142], ["Sb", 0.3731, 0.1216, 0.4253], ["Sb", 0.1086, 0.877, 0.4118], ["Sb", 0.3562, 0.6359, 0.4218], ["Sb", 0.6166, 0.376, 0.4237], ["Sb", 0.8667, 0.1334, 0.4182], ["Sb", 0.6292, 0.8756, 0.4204], ["Sb", 0.8716, 0.6338, 0.4185], ["Ga", 0.9995, 0.2475, 0.3701], ["Ga", 0.2526, 0.0076, 0.3726], ["Ga", 0.9952, 0.7426, 0.3682], ["Ga", 0.25, 0.5038, 0.3708], ["Ga", 0.495, 0.2416, 0.3745], ["Ga", 0.7466, 0.0004, 0.3714], ["Ga", 0.4978, 0.75, 0.3737], ["Ga", 0.7444, 0.5015, 0.3737], ["Sb", 0.125, 0.125, 0.3241], ["Sb", 0.375, 0.375, 0.3241], ["Sb", 0.125, 0.625, 0.3241], ["Sb", 0.375, 0.875, 0.3241], ["Sb", 0.625, 0.125, 0.3241], ["Sb", 0.875, 0.375, 0.3241], ["Sb", 0.625, 0.625, 0.3241], ["Sb", 0.875, 0.875, 0.3241], ["Ga", 0.0, 0.0, 0.2778], ["Ga", 0.25, 0.25, 0.2778], ["Ga", 0.0, 0.5, 0.2778], ["Ga", 0.25, 0.75, 0.2778], ["Ga", 0.5, 0.0, 0.2778], ["Ga", 0.75, 0.25, 0.2778], ["Ga", 0.5, 0.5, 0.2778], ["Ga", 0.75, 0.75, 0.2778], ["Sb", 0.125, 0.375, 0.2315], ["Sb", 0.375, 0.125, 0.2315], ["Sb", 0.125, 0.875, 0.2315], ["Sb", 0.375, 0.625, 0.2315], ["Sb", 0.625, 0.375, 0.2315], ["Sb", 0.875, 0.125, 0.2315], ["Sb", 0.625, 0.875, 0.2315], ["Sb", 0.875, 0.625, 0.2315], ["Ga", 0.0, 0.25, 0.1852], ["Ga", 0.25, 0.0, 0.1852], ["Ga", 0.0, 0.75, 0.1852], ["Ga", 0.25, 0.5, 0.1852], ["Ga", 0.5, 0.25, 0.1852], ["Ga", 0.75, 0.0, 0.1852], ["Ga", 0.5, 0.75, 0.1852], ["Ga", 0.75, 0.5, 0.1852], ["Sb", 0.125, 0.125, 0.1389], ["Sb", 0.375, 0.375, 0.1389], ["Sb", 0.125, 0.625, 0.1389], ["Sb", 0.375, 0.875, 0.1389], ["Sb", 0.625, 0.125, 0.1389], ["Sb", 0.875, 0.375, 0.1389], ["Sb", 0.625, 0.625, 0.1389], ["Sb", 0.875, 0.875, 0.1389], ["Ga", 0.0036, 0.9978, 0.0913], ["Ga", 0.2489, 0.2447, 0.0902], ["Ga", 0.9988, 0.4996, 0.0896], ["Ga", 0.2491, 0.7467, 0.0933], ["Ga", 0.4996, 0.0063, 0.0918], ["Ga", 0.7533, 0.2508, 0.0861], ["Ga", 0.5187, 0.4856, 0.0949], ["Ga", 0.7558, 0.7446, 0.0926], ["Sb", 0.1251, 0.3709, 0.0417], ["Sb", 0.3739, 0.1208, 0.0408], ["Sb", 0.1294, 0.8704, 0.0447], ["Sb", 0.3868, 0.6127, 0.0554], ["Sb", 0.6287, 0.3842, 0.0372], ["Sb", 0.8952, 0.117, 0.0375], ["Sb", 0.6465, 0.8874, 0.049], ["Sb", 0.8876, 0.6381, 0.0404], ["Ga", 0.0532, 0.2142, 0.9875], ["Ga", 0.2838, 0.9528, 0.998], ["Ga", 0.999, 0.7801, 0.9896], ["Ga", 0.2778, 0.4888, 0.0053], ["Ga", 0.4615, 0.2828, 0.997], ["Ga", 0.7864, 0.9707, 0.9925], ["Ga", 0.4804, 0.7827, 0.0247], ["Ga", 0.7655, 0.5238, 0.991], ["O", 0.4676, 0.4581, 0.7395], ["Sc", 0.9555, 0.019, 0.6208], ["Sc", 0.2112, 0.8218, 0.7627], ["Al", 0.2994, 0.0195, 0.8382], ["O", 0.6148, 0.4452, 0.7944], ["O", 0.9996, 0.6775, 0.6034], ["O", 0.2262, 0.8257, 0.5799], ["Al", 0.8167, 0.124, 0.7803], ["O", 0.6193, 0.396, 0.9055], ["O", 0.3719, 0.8272, 0.9904], ["O", 0.4191, 0.9972, 0.5845], ["O", 0.0389, 0.0201, 0.9176], ["O", 0.7686, 0.0445, 0.6468], ["Sc", 0.7511, 0.3938, 0.6083], ["Sc", 0.9693, 0.5303, 0.6289], ["O", 0.6304, 0.4735, 0.5807], ["O", 0.8914, 0.3832, 0.8847], ["O", 0.6184, 0.9106, 0.6082], ["O", 0.8317, 0.434, 0.8176], ["Al", 0.1712, 0.0778, 0.9203], ["O", 0.6194, 0.1088, 0.575], ["Sc", 0.2414, 0.3503, 0.9248], ["O", 0.5588, 0.919, 0.5169], ["Sc", 0.1674, 0.849, 0.9046], ["O", 0.7538, 0.6025, 0.7728], ["Al", 0.9958, 0.6841, 0.7365], ["O", 0.5308, 0.6326, 0.7824], ["O", 0.8512, 0.0454, 0.5667], ["O", 0.6805, 0.6979, 0.7016], ["Al", 0.3269, 0.4891, 0.5321], ["Al", 0.0291, 0.7242, 0.8297], ["O", 0.9966, 0.1968, 0.8598], ["O", 0.5581, 0.1411, 0.4874], ["O", 0.5297, 0.1261, 0.6462], ["O", 0.0558, 0.3479, 0.8151], ["O", 0.9499, 0.0974, 0.6815], ["Al", 0.3971, 0.969, 0.7537], ["O", 0.1084, 0.6106, 0.8447], ["O", 0.1956, 0.2415, 0.5074], ["O", 0.2761, 0.4964, 0.8107], ["O", 0.0364, 0.831, 0.865], ["Al", 0.8698, 0.5531, 0.7964], ["Sc", 0.9046, 0.8882, 0.9059], ["Al", 0.7306, 0.3474, 0.7931], ["Sc", 0.0759, 0.1, 0.7441], ["Al", 0.5536, 0.2621, 0.9093], ["Sc", 0.0233, 0.2482, 0.6625], ["Al", 0.7249, 0.8149, 0.6118], ["O", 0.8247, 0.8086, 0.6525], ["Sc", 0.1149, 0.4865, 0.7965], ["Al", 0.9685, 0.7632, 0.6442], ["O", 0.0684, 0.1428, 0.6185], ["O", 0.0617, 0.0209, 0.4971], ["Al", 0.5192, 0.9026, 0.5656], ["O", 0.2206, 0.2965, 0.8673], ["O", 0.6757, 0.8108, 0.7884], ["O", 0.3189, 0.9164, 0.8745], ["Sc", 0.3304, 0.5489, 0.7563], ["O", 0.7149, 0.0409, 0.8004], ["O", 0.8401, 0.0383, 0.8933], ["Al", 0.8736, 0.9105, 0.5457], ["O", 0.7927, 0.5247, 0.657], ["O", 0.9375, 0.0639, 0.7668], ["O", 0.3941, 0.1121, 0.8167], ["O", 0.7501, 0.8351, 0.8977], ["O", 0.76, 0.1543, 0.7289], ["Al", 0.4897, 0.4704, 0.904], ["O", 0.0973, 0.7491, 0.5107], ["Al", 0.5084, 0.4209, 0.562], ["Al", 0.5775, 0.5583, 0.8261], ["O", 0.3832, 0.0964, 0.7336], ["O", 0.2637, 0.715, 0.9002], ["O", 0.4482, 0.7462, 0.846], ["O", 0.1923, 0.4691, 0.7394], ["O", 0.8532, 0.2875, 0.5867], ["Sc", 0.6779, 0.0021, 0.8998], ["O", 0.3774, 0.6043, 0.6964], ["O", 0.3112, 0.6941, 0.7871], ["Sc", 0.7565, 0.4809, 0.902], ["O", 0.7948, 0.8062, 0.5672], ["Al", 0.8191, 0.4122, 0.6892], ["Sc", 0.4587, 0.1527, 0.5915], ["Sc", 0.3448, 0.3787, 0.8451], ["O", 0.9486, 0.3931, 0.6698], ["O", 0.866, 0.8885, 0.4919], ["O", 0.8487, 0.4397, 0.956], ["O", 0.6191, 0.2481, 0.7913], ["O", 0.0884, 0.2486, 0.7164], ["Al", 0.1926, 0.3482, 0.71], ["Al", 0.3255, 0.1918, 0.7724], ["Sc", 0.6229, 0.5591, 0.7408], ["O", 0.7497, 0.3832, 0.7363], ["O", 0.3585, 0.4216, 0.5794], ["O", 0.5283, 0.955, 0.773], ["Al", 0.7915, 0.7363, 0.7867], ["O", 0.3086, 0.2102, 0.6125], ["O", 0.5466, 0.96, 0.8612], ["O", 0.304, 0.9336, 0.7937], ["Sc", 0.3144, 0.6287, 0.8483], ["O", 0.5021, 0.7974, 0.9216], ["O", 0.4611, 0.5151, 0.8528], ["Al", 0.3166, 0.7517, 0.5473], ["Al", 0.6433, 0.0509, 0.6225], ["O", 0.2634, 0.6139, 0.5432], ["O", 0.8888, 0.6838, 0.8222], ["O", 0.9985, 0.908, 0.5724], ["O", 0.4077, 0.3713, 0.6579], ["O", 0.0678, 0.7454, 0.9406], ["Al", 0.4522, 0.8635, 0.8783], ["O", 0.6699, 0.5967, 0.8642], ["O", 0.3986, 0.3074, 0.7942], ["O", 0.3067, 0.2738, 0.7247], ["Sc", 0.9623, 0.3946, 0.5464], ["Al", 0.7796, 0.8012, 0.7039], ["Al", 0.5195, 0.3402, 0.769], ["Sc", 0.179, 0.8974, 0.6746], ["Sc", 0.1513, 0.5872, 0.919], ["O", 0.7219, 0.6024, 0.9443], ["O", 0.7527, 0.2206, 0.5176], ["Sc", 0.4748, 0.7819, 0.7896], ["O", 0.9562, 0.2303, 0.9422], ["O", 0.4716, 0.5106, 0.5222], ["O", 0.1829, 0.3558, 0.6559], ["O", 0.247, 0.5955, 0.9676], ["Al", 0.2031, 0.1086, 0.605], ["O", 0.5857, 0.5213, 0.6787], ["O", 0.5318, 0.2174, 0.957], ["O", 0.0891, 0.4307, 0.9332], ["O", 0.1863, 0.1652, 0.79], ["O", 0.4857, 0.5832, 0.9345], ["Al", 0.6689, 0.9402, 0.7681], ["Sc", 0.3781, 0.6951, 0.9466], ["O", 0.8506, 0.5049, 0.579], ["O", 0.7295, 0.6665, 0.5057], ["Al", 0.9258, 0.3191, 0.8377], ["O", 0.2302, 0.9658, 0.9459], ["O", 0.5454, 0.2719, 0.7193], ["Al", 0.6177, 0.1866, 0.5304], ["O", 0.0632, 0.4682, 0.5871], ["O", 0.7454, 0.9365, 0.7204], ["Sc", 0.4238, 0.2065, 0.6885], ["Al", 0.8174, 0.0553, 0.6964], ["Al", 0.678, 0.6128, 0.6583], ["Sc", 0.7343, 0.6179, 0.5594], ["O", 0.3366, 0.8242, 0.6534], ["O", 0.6839, 0.0051, 0.9567], ["O", 0.0688, 0.752, 0.7781], ["O", 0.3455, 0.3748, 0.9765], ["O", 0.9824, 0.5563, 0.764], ["Al", 0.8598, 0.181, 0.5513], ["O", 0.4264, 0.3369, 0.8977], ["O", 0.5256, 0.2815, 0.5546], ["O", 0.8915, 0.8754, 0.9686], ["Al", 0.6839, 0.2641, 0.7105], ["O", 0.9879, 0.2206, 0.5332], ["O", 0.7343, 0.3129, 0.6643], ["O", 0.3237, 0.4162, 0.485], ["Al", 0.3411, 0.7422, 0.6943], ["O", 0.8722, 0.7657, 0.7427], ["O", 0.67, 0.6829, 0.6133], ["O", 0.1961, 0.089, 0.8666], ["O", 0.2952, 0.8294, 0.5035], ["O", 0.1831, 0.0633, 0.5562], ["Al", 0.3318, 0.8941, 0.6079], ["O", 0.9881, 0.6666, 0.6836], ["O", 0.2468, 0.9996, 0.634], ["O", 0.2758, 0.4978, 0.8929], ["Al", 0.2981, 0.3534, 0.6235], ["Al", 0.9491, 0.126, 0.9027], ["O", 0.6088, 0.1623, 0.8779], ["O", 0.1618, 0.9648, 0.7286], ["Al", 0.1053, 0.1431, 0.5212], ["Sc", 0.5616, 0.1024, 0.8246], ["O", 0.3924, 0.8328, 0.7331], ["O", 0.8787, 0.3895, 0.4869], ["O", 0.0321, 0.5187, 0.5116], ["Al", 0.956, 0.3732, 0.9315], ["O", 0.4306, 0.7925, 0.5755], ["O", 0.8304, 0.2446, 0.8066], ["Sc", 0.6433, 0.7121, 0.9099], ["Sc", 0.0883, 0.6259, 0.551], ["O", 0.1736, 0.1978, 0.9499], ["Al", 0.132, 0.2131, 0.8386], ["Al", 0.4526, 0.4819, 0.6863], ["O", 0.2011, 0.7529, 0.7083], ["Sc", 0.1325, 0.905, 0.5384], ["O", 0.0283, 0.8901, 0.6522]]}, "definitions": "The barrier for holes is the channel's valence edge less the insulator's, and that for electrons is the insulator's conduction edge less the channel's. By our own rule, the glass's valence edge passes over one filled level for every 20 anions, which in oxides usually puts it 0.2 to 0.7 eV under the highest, and with nitrogen can put it further. Its conduction edge passes over up to as many empty levels that are spread over fewer than ten atoms.", "run_times": ["r²SCAN and HSE06 on the channel's crystal in our DFT code (8 atoms): 64 s on 16 vCPUs (AMD EPYC).", "melt, quench and vibrations of the glass with PET-MAD, 6 runs (120 atoms): 1,468 to 2,858 s each on 4 vCPUs (AMD EPYC, Intel Xeon).", "r²SCAN relaxation of the glass in our DFT code, 6 runs (120 atoms): 139 to 681 s each on 16 vCPUs (AMD EPYC).", "levels of the glass in our DFT code, once with HSE06 and twice with dielectric-dependent PBE0, 6 runs (120 atoms): 236 to 462 s each on 16 vCPUs (AMD EPYC, Intel Xeon).", "melt and quench of the insulator on the channel with PET-MAD, 10 runs (275 atoms): 734 to 2,001 s each on 16 vCPUs (AMD EPYC, Intel Xeon).", "r²SCAN relaxation of the stack in our DFT code, 10 runs (275 atoms): 296 to 465 s each on 16 vCPUs (AMD EPYC, Intel Xeon)."]}